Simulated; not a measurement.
{"formula": "Ti3O5(OH)2", "space_group": "C2/m", "property": "an insulator's quasiparticle gap, as photoemission measures it", "method": {"name": "G₀W₀, starting from the crystal as relaxed in r²SCAN+rVV10", "program": "dft", "settings": {"start": "HSE06"}, "as_run": ["G₀W₀ from HSE06, by the DFT code, on the structure that r²SCAN+rVV10 relaxed in the DFT code, with the screening's full dependence on frequency and without spin–orbit coupling or phonons."], "by_quantity": ["band gap, least direct gap: G₀W₀ from HSE06"], "in_general": "One step of many-body perturbation theory corrects a starting functional's band edges for screened exchange and correlation. Excitons, phonons and spin–orbit coupling, which usually lower absorption edges, are left out. Started from r²SCAN it averaged 0.1 eV above 24 simple solids' measured gaps, and started from HSE06 0.3, scattering by 0.2. Those tests extrapolated the basis, where this calculation takes the DFT code's correction for it, and their errors needn't hold where compact d or f levels form a band edge. The DFT code calculates the quasiparticle levels. Our own scripts extrapolate them in k-points, apply the DFT code's correction for the incomplete basis, interpolate the corrections onto the crystal's denser bands, and for heavy atoms may estimate spin–orbit coupling from its effect in r²SCAN."}, "notes": ["G₀W₀ from HSE06, by the DFT code, on the structure that r²SCAN+rVV10 relaxed in the DFT code, with the screening's full dependence on frequency and without spin–orbit coupling or phonons."], "caution": "Some of these results are doubtful; see the notes after them.", "structure": {"cell": {"a": 15.793, "b": 3.724, "c": 9.412, "beta": 98.29}, "sites": [["Ti", "4i", 0.1229, 0, 0.349], ["Ti", "4i", 0.1736, 0, 0.0172], ["Ti", "4i", 0.2286, 0, 0.7162], ["O", "4i", 0.0131, 0, 0.3581], ["O", "4i", 0.0779, 0, 0.1165], ["O", "4i", 0.133, 0, 0.8322], ["O", "4i", 0.1695, 0, 0.545], ["O", "4i", 0.2393, 0, 0.244], ["O", "4i", 0.2936, 0, 0.9545], ["O", "4i", 0.3467, 0, 0.6699], ["H", "4i", 0.0163, 0, 0.104], ["H", "4i", 0.044, 0, 0.6983]], "relaxed_in": "r²SCAN+rVV10", "starting_structure": "a calculated one from the Materials Project"}, "values": {"band_gap_by_G₀W₀_from_HSE06_in_eV": 5.5, "least_direct_gap_by_G₀W₀_from_HSE06_in_eV": 5.54, "excess_of_the_least_direct_gap_over_the_band_gap_by_G₀W₀_from_HSE06_in_eV": 0.04}, "notes_on_the_results": {"notes": ["Band gap by G₀W₀: 5.50 eV, indirect, from a point near k = (0.1, 0.17, 0.4) to the zone-boundary point k = (1, 0, 0). The least direct gap is 5.54 eV, at the zone-boundary point k = (0, 0, 0.5). Other k-points, in another valley or along a flat band, lie so near an edge in energy that whether the gap is direct is too close to tell. Taken at face value, the valence band is 0.03 eV lower at the zone-boundary point k = (0, 0, 0.5) than at a point near k = (0.1, 0.17, 0.4), and the conduction band is about as high at the zone-boundary point k = (1, 0, −0.5) as at the zone-boundary point k = (1, 0, 0). Here k is in the reciprocal axes of the conventional cell.", "In HSE06, G₀W₀'s two edge states lie 4.79 eV apart. With bare exact exchange in place of HSE06's exchange and correlation they would lie 15.9 eV apart, so screening takes back 10.4 eV. The quasiparticles' weights Z are 0.76 at the top and 0.77 at the bottom.", "Convergence: 24 k-points, with the screening and the empty bands cut off at 100 eV, give an unconverged 5.62 eV between the final edge states. Extrapolating the mesh, from 10 and 24 points, changes that by 0.00 eV. The DFT code's own correction for the incomplete basis, taken from two further runs on that finer mesh, one without it and one with it and with the program's own choice of bands and screening cutoff, changes those states' separation by −0.12 eV. An edge lies between the mesh's points, where the correction is interpolated. The numerical error is about ±0.25 eV, mostly from the basis. That error's share from the basis isn't measured for this crystal, but is taken as 40% of the correction, and at least 0.25 eV.", "The compact d levels of Ti converge very slowly with the basis in GW, so where they form a band edge, the gap rests on the DFT code's correction for that basis, and may be off by a few tenths of an eV. But its accuracy isn't established for Ti, where the error may be larger."], "on_the_method": {"caveats": ["The compact d levels of Ti converge very slowly with the basis in GW, so where they form a band edge, the gap rests on the DFT code's correction for that basis, and may be off by a few tenths of an eV. But its accuracy isn't established for Ti, where the error may be larger.", "An edge lies between the mesh's points, where the correction is interpolated. The numerical error is about ±0.25 eV, mostly from the basis. That error's share from the basis isn't measured for this crystal, but is taken as 40% of the correction, and at least 0.25 eV."], "uncertainty_of_the_calculation": {"band gap": "0.25 eV"}}}, "run_times": {"this_calculation": ["G₀W₀@HSE06 quasiparticle energies with their ground state, 2 runs (24 atoms, 702 bands, 100 eV screening cutoff): 29 s (10 k-points) and 50 s (24 k-points) on 16 vCPUs (AMD EPYC).", "G₀W₀@HSE06 quasiparticle energies without the basis correction, with their ground state (24 atoms, 24 k-points, 702 bands, 100 eV screening cutoff): 7.3 min on 16 vCPUs (Intel Xeon).", "G₀W₀@HSE06 quasiparticle energies with the basis correction, with their ground state (24 atoms, 24 k-points, 491 bands, 100 eV screening cutoff): 7.5 min on 16 vCPUs (Intel Xeon).", "r²SCAN+rVV10 single point with band energies (24 atoms, 36 k-points, bands at 10 k-points): 5 s on 16 vCPUs (AMD EPYC).", "Together these used 4.3 vCPU-hours."]}}